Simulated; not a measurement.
{"formula": "YIrGa6", "space_group": "P4/mmm", "property": "orbital make-up of the electronic states", "method": {"name": "r²SCAN, with Löwdin's projections of the states", "program": "our DFT code", "known_error": "In our tests on 61 crystals, our DFT code and VASP agreed within 0.05 eV on a centre and 1 point on a share nine times in ten, but another choice of orbitals often changes a share by 10 to 60% of itself, and typically moves a centre by 0.1 eV, or by 0.3 for an early metal's d and 0.7 for a metal's p."}, "notes": ["Our DFT code projects the states on free atoms' orbitals, made orthogonal by Löwdin's method, and our own script averages over energy, so counts and shares are approximate.", "A shell's centre is the mean energy of the middle 80% of its filled states, over all its element's atoms, and its marks are the means around their 10% and 90% points. Its count includes its share of the bonds, so a formally empty shell has one too.", "Energies are from the Fermi level, and states are counted down to −12 eV, or −17 for Y 4d, Ga 4s and Ga 4p. A shell may have gaps between its marks, so its centre is a mean and needn't be a level. Weight in a distant band can pull a mark far out, and the centre too.", "Densities of states are of both spins, and are converged to about 5%, except beside narrow peaks and in dips. Those at the Fermi level are averaged over about 0.1 eV, so beside a steep edge they take in its tail.", "The rest of the states lies in shells that aren't named, such as most elements' outer s, or in no orbital, as between the atoms. Most metals' empty p shells aren't projected on, so their neighbours' counts and shares take in part of that weight.", "The d shell of Y is wide enough to take in part of the neighbours' states, so its weight in the filled states and at the Fermi level can be too high.", "These states are calculated without spin–orbit coupling, which would split Ir 5d."], "values": {"filled_shells": {"Y 4d": {"electrons_per_atom": 2.0, "centre_eV": -2.7, "lower_mark_eV": -7.6, "upper_mark_eV": -0.5}, "Ir 5d": {"electrons_per_atom": 8.2, "centre_eV": -3.04, "lower_mark_eV": -5.4, "upper_mark_eV": -1.2}, "Ga 4s": {"electrons_per_atom": 1.0, "centre_eV": -7.09, "lower_mark_eV": -10.4, "upper_mark_eV": -2.6}, "Ga 4p": {"electrons_per_atom": 2.1, "centre_eV": -4.0, "lower_mark_eV": -8.8, "upper_mark_eV": -0.9}}, "states_at_the_fermi_level_per_eV_per_atom": 0.3, "mean_states_per_eV_per_atom_in_ranges_from_the_fermi_level": {"−1.5 to 0 eV": 0.37, "−0.3 to 0 eV": 0.28, "0 to 0.3 eV": 0.32, "0 to 1.5 eV": 0.29}, "shares_at_the_fermi_level_percent": {"Ga 4p": 57, "Y 4d": 16, "Ir 5d": 13, "Ga 4s": 10, "the rest": 4}, "states_at_the_fermi_level_per_eV_per_atom_of_its_element": {"Y 4d": 0.39, "Ir 5d": 0.3, "Ga 4s": 0.04, "Ga 4p": 0.23}}, "structure": {"cell": {"a": 4.186, "c": 8.303}, "sites": [["Y", "1a", 0, 0, 0], ["Ir", "1b", 0, 0, 0.5], ["Ga", "2h", 0.5, 0.5, 0.1437], ["Ga", "4i", 0, 0.5, 0.3292]], "relaxed_in": "r²SCAN", "starting_structure": "a calculated one from the Alexandria database"}, "ground_state": {"method": "r²SCAN", "program": "our DFT code", "energy_above_hull_meV_per_atom": 60, "magnetic_order": "none"}, "notes_on_the_results": {"notes": ["Within 1.5 eV of the Fermi level the density of states, per eV and atom and averaged over about 0.1 eV, is highest (0.65) at the upper end of that range. Within 1.5 eV of the Fermi level it is lowest (0.17) at +0.90 eV."]}, "run_times": {"this_property": ["Our DFT code, r²SCAN single point with density of states (8 atoms, 405 k-points, 2,048-point k-mesh for the density of states): 15 s on 16 vCPUs (AMD EPYC)."]}}